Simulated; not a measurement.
{"series": "Guests making the same hops into vacancies of amorphous Pd₈₀Si₂₀, in which only the guest changes", "guest": "B", "host": "amorphous Pd₈₀Si₂₀", "what": "One B atom on a site of Pd, hopping into a vacancy of that site's element beside it. A real glass needn't diffuse by vacancies, which can close up, above all when it's warm.", "method": "Plane-wave PAW DFT in our DFT code, in neutral cells at the host's own lattice, with a Gaussian smearing of 0.1 eV and no vibrational terms. r²SCAN relaxed the atoms to about 0.025 eV/Å, and ran climbing-image elastic bands to 0.06, at the one k-point (¼, ¼, ¼) and without the program's default test that a top has only one unstable direction. Its energies are single points with a search for lower electronic states, on a shifted 2×2×2 mesh, with a smooth cutoff centred on 510 eV, and are extrapolated to no smearing. PBEsol and RPBE have the same structures, scaled to the host's volume in that functional, with no relaxation or search of their own, so a very low barrier can come out negative. They start from r²SCAN's state, or for a foreign guest from V to Ni afresh, with a moment on it.", "search": "The learned potential PET-MAD-S 1.6 tried 24 random vacancies, each with up to three of its nearest like atoms. 17 stayed open at both ends of a hop with a barrier, and each took its easiest such hop. r²SCAN ran 12 of them for the host's own atom, and these are among those that it confirmed. So they aren't a fair sample of all its sites, and probably favour that atom over a guest. A guest starts from that atom's band. The potential also relaxed three bowed paths for it, and r²SCAN ran the lowest that went another way, if that was about as low. Other neighbours' hops, and the vacancy's way back round the guest, weren't tried.", "definitions": "The substitution energy is that of exchanging a host atom for the guest, with both elements as reservoirs. It and the binding count from any lower state to which the host relaxed once its atom was put back (host_settled_by_eV). A vacancy's formation energy is against its own element too. The binding is positive where the guest makes the vacancy cheaper to form. The barrier is the path's top over its start. The activation over the host's own atom is the guest's barrier, less that atom's on the same hop and less the binding. An element's reference is its crystal, relaxed in each functional: α-rhombohedral B; face-centred cubic Pd (μB an atom: 0.4 in r²SCAN, 0.2 in PBEsol, 0.4 in RPBE, though the real metal is no magnet). A rate is (kT/h) exp(−barrier/kT), with that prefactor assumed, for a guest that is already at the start. It ignores the hop back, and so is no rate of diffusion. Neighbours lie within 0.45 Å of the sum of the two covalent radii. Charges and volumes are Bader's, and are null where the program warned of unstable basins at or beside the guest, and for Be, whose charges proved erratic. Moments are Hirshfeld's, and in a host that is otherwise no magnet a small one on the cell alone may be an artefact. atoms_near lists those within 3.6 Å of the guest, by their x, y and z from it in Å. band is at the one k-point, and gives each image's distance of the guest from its start in Å, and its energy in eV. Of the other bands, an unfinished one was usually stopped as too high, so its top is no saddle, and one to no well ends under 0.05 eV below its top. band's_warnings are the program's own codes. estimated_change_at_a_relaxed_volume_eV comes from the pressures and the bulk modulus, and isn't included in any value.", "lab_check": "This missed its check. In 16 cases in Pd–Cu–Si and Fe–Ni–B glasses, changes between guests in the main method's mean activation over the host's own atom were set against those in measured activation energies of diffusion (as tabulated by Faupel et al., Rev. Mod. Phys., 2003). They were off by a mean of 0.92 eV, or 105% of their measured size, and 20 of the 45 over 0.3 eV had the right sign. No barrier, binding, substitution energy or vacancy's energy was checked by itself.", "known_errors": "Sites differ, and one guest's barriers in one host scatter by a median 60% of their mean. A missed path leaves a barrier too high. Twice as many bowed paths from another seed moved 48 barriers by a mean of 0.000 eV (0.0% of their mean size). Going from the one k-point to the mesh moved 1309 barriers of voids and vacancies by a mean of 0.05 eV (5% of their mean size), and a 3×3×3 mesh then moved 16 voids' barriers by a mean of 0.02 eV (1% of their mean size). VASP's r²SCAN, on the same structures, differed from 23 barriers by a mean of 0.005 eV (0.5% of their mean size). The test of a top's order left 13 voids' barriers unchanged, 12 of them in metallic glasses. Three more, in trial cells of nitrides, gave no comparison, as the repeat found a lower start. No larger cell was tried.", "the_host": {"cells": "3 periodic cells with no surface, chosen from four or five for a low energy and no strong Bragg peak, though so small a cell can be partly ordered or demixed. Learned potentials quenched them from the melt (NEP89, under 1 GPa, at about 2 and 8 K/ps). The learned PET-MAD-S 1.6 annealed each briefly and kept whichever of 490 or more local disturbances, swaps of unlike atoms among them, lowered it, and r²SCAN relaxed it to about zero stress. Such a glass can still settle further, and a deposited film can be more porous, less pure or crystalline.", "atoms_in_a_cell": {"Pd": 80, "Si": 20}, "in_r²SCAN_without_spin": {"density_g_cm3": 10.2, "one_cell's_rough_bulk_modulus_GPa": 170, "states_at_the_Fermi_level_per_eV_and_atom": 0.42, "mean_Bader_charges_e": {"Pd": -0.27, "Si": 1.08}}}, "over_the_hops": {"on_Pd_sites": {"substitution_energy_eV": {"count": 4, "mean": {"r²SCAN": 1.22, "PBEsol": 1.29}, "r²SCAN's_range": [1.1, 1.35], "r²SCAN's_standard_error": 0.05, "methods'_agreement_beyond_0.05_eV": {"on_each_member's_sign": {"agree": 4, "disagree": 0}, "on_each_pair's_order": {"agree": 3, "disagree": 0, "too_close_to_tell": 3}}}, "binding_to_the_vacancy_eV": null, "barrier_eV": {"count": 2, "mean": {"r²SCAN": 0.95, "PBEsol": 0.89, "RPBE": 0.88}, "r²SCAN's_range": [0.93, 0.97], "r²SCAN's_standard_error": 0.02, "methods'_agreement_beyond_0.05_eV": {"on_each_member's_sign": {"agree": 2, "disagree": 0}, "on_each_pair's_order": {"agree": 0, "disagree": 0, "too_close_to_tell": 1}}}, "activation_over_the_host's_own_atom_eV": null}}, "hops": [{"hop": 1, "cell": 1, "between_sites_of": "Pd", "left_the_site": "With no vacancy beside it, the guest slid 1.2 Å off the site.", "no_binding": "The guest's places with and without the vacancy are 1.4 Å apart, so the difference between two sites might count as binding.", "doubts": ["At the start, the guest lies over 1 Å from its place in the hop of the host's own atom.", "Some of these results are doubtful; see the notes after them."], "barrier_eV": {"r²SCAN": 0.97, "RPBE": 0.88}, "end_over_start_eV": {"r²SCAN": 0.11, "PBEsol": 0.27, "RPBE": 0.06}, "substitution_energy_eV": {"r²SCAN": 1.1, "PBEsol": 1.18, "RPBE": 0.97}, "barrier_of_the_host's_own_atom_eV": {"r²SCAN": 0.18, "PBEsol": 0.19, "RPBE": 0.17}, "vacancy's_formation_energy_with_no_guest_eV": {"PBEsol": 1.27, "RPBE": 0.98}, "log10_of_the_hop's_rate_per_s": {"100 °C": {"r²SCAN": -0.2, "PBEsol": -1.8, "RPBE": 1.0, "spread": 2.8}, "400 °C": {"r²SCAN": 5.9, "PBEsol": 5.0, "RPBE": 6.6, "spread": 1.6}}, "in_r²SCAN": {"with_no_vacancy": {"distance_from_the_site_Å": 1.2, "neighbours": {"Pd": {"count": 6, "shortest_Å": 2.12, "mean_Å": 2.16}}, "charge_e": 0.28, "volume_Å³": 7.0, "moment_μB": 0.0}, "at_the_start": {"neighbours": {"Pd": {"count": 7, "shortest_Å": 2.05, "mean_Å": 2.25}}, "charge_e": 0.25, "volume_Å³": 6.9, "moment_μB": 0.0, "atoms_near": "Pd -1.15 -1.58 0.64; Pd 0.63 1.88 -0.60; Pd -1.73 0.54 -1.22; Pd 2.03 -0.90 0.17; Pd 0.43 0.10 2.19; Pd 0.18 -1.42 -1.83; Pd -1.56 1.69 1.28; Si 0.27 -2.54 2.20; Pd 2.63 0.65 -2.09; Si 3.18 1.45 0.10"}, "at_the_top": {"neighbours": {"Pd": {"count": 5, "shortest_Å": 1.94, "mean_Å": 2.18}}, "charge_e": 0.5, "volume_Å³": 7.6, "moment_μB": 0.0, "atoms_near": "Pd 0.89 -0.28 -1.70; Pd -0.68 0.05 1.83; Pd -1.24 1.58 -0.55; Pd 2.13 0.26 0.69; Pd -1.81 -1.93 0.33; Si 1.26 -0.85 2.84; Pd 0.96 3.07 0.16; Pd -0.48 -2.57 -1.94; Si 0.07 -3.45 0.24; Pd 2.18 -2.64 -0.83; Pd 1.32 1.64 2.89"}, "moving_most_across_the_top": "the guest", "at_the_end": {"neighbours": {"Pd": {"count": 6, "shortest_Å": 2.06, "mean_Å": 2.12}}, "charge_e": 0.38, "volume_Å³": 6.0, "moment_μB": 0.0}, "jump_Å": 4.7, "neighbours_left_behind": 6, "other_atoms_that_moved_over_1_Å": ["Pd 1.5", "Pd 1.2"], "band": [[0.0, 0.0], [0.2, 0.14], [0.6, 0.38], [1.6], [2.6, 0.49], [2.8, 0.33], [3.0, 0.16], [3.5, 0.48], [4.2, 0.51], [4.7, 0.39], [4.7, 0.24]], "band's_warnings": ["neb_end_point"], "other_bands'_tops_eV": ["1.12"], "moved_with_spin": false, "rise_in_the_cell's_pressure_from_start_to_top_GPa": 0.45, "estimated_change_at_a_relaxed_volume_eV": {"barrier": 0.02}}, "notes_on_the_results": {"doubts": ["At the end, the guest lies over 1 Å from its place in the hop of the host's own atom."]}}, {"hop": 2, "cell": 1, "between_sites_of": "Pd", "no_barrier": "Beside this guest, a host atom (Pd) moved into the vacancy, so the guest doesn't make this hop.", "left_the_site": "With no vacancy beside it, the guest slid 1.5 Å off the site.", "no_binding": "The vacancy didn't stay open beside this guest.", "substitution_energy_eV": {"r²SCAN": 1.21}, "barrier_of_the_host's_own_atom_eV": {"r²SCAN": 0.32, "PBEsol": 0.11, "RPBE": 0.32}, "vacancy's_formation_energy_with_no_guest_eV": {"r²SCAN": 1.43, "PBEsol": 1.51, "RPBE": 1.29}, "in_r²SCAN": {"with_no_vacancy": {"distance_from_the_site_Å": 1.5, "neighbours": {"Pd": {"count": 5, "shortest_Å": 2.01, "mean_Å": 2.1}}, "charge_e": 0.39, "volume_Å³": 7.7, "moment_μB": 0.0}, "at_the_start": {"neighbours": {"Pd": {"count": 6, "shortest_Å": 1.99, "mean_Å": 2.18}}, "charge_e": 0.37, "volume_Å³": 6.8, "moment_μB": 0.0, "atoms_near": "Pd 1.95 0.25 -0.35; Pd -1.78 -0.52 -1.01; Pd 0.19 -2.09 0.31; Pd -0.41 2.06 0.42; Pd -0.98 -0.15 1.90; Pd 0.01 1.30 -2.19; Pd 1.89 0.89 2.33; Si -1.37 -2.87 -1.37; Pd -0.36 -1.43 -3.17; Pd 2.27 -2.41 -1.31; Pd 1.18 -1.58 2.97; Pd -3.48 0.24 0.84; Si -2.24 1.96 2.02"}}}, {"hop": 3, "cell": 2, "between_sites_of": "Pd", "no_barrier": "Beside this guest, a host atom (Pd) moved into the vacancy, so the guest doesn't make this hop.", "left_the_site": "With no vacancy beside it, the guest slid 1.2 Å off the site.", "no_binding": "The vacancy didn't stay open beside this guest.", "substitution_energy_eV": {"r²SCAN": 1.35, "PBEsol": 1.4, "RPBE": 1.21}, "barrier_of_the_host's_own_atom_eV": {"r²SCAN": 0.32, "PBEsol": 0.37, "RPBE": 0.31}, "vacancy's_formation_energy_with_no_guest_eV": {"r²SCAN": 1.72, "PBEsol": 1.92, "RPBE": 1.55}, "in_r²SCAN": {"with_no_vacancy": {"distance_from_the_site_Å": 1.2, "neighbours": {"Pd": {"count": 5, "shortest_Å": 2.0, "mean_Å": 2.1}}, "charge_e": 0.38, "volume_Å³": 7.2, "moment_μB": 0.0}, "at_the_start": {"neighbours": {"Pd": {"count": 6, "shortest_Å": 1.98, "mean_Å": 2.15}}, "charge_e": 0.33, "volume_Å³": 6.5, "moment_μB": 0.0, "atoms_near": "Pd -1.37 -0.40 -1.38; Pd 1.07 1.05 -1.49; Pd 0.85 -1.95 0.04; Pd 1.50 0.76 1.34; Pd -1.35 -0.74 1.53; Pd -0.76 2.17 0.58; Si -0.39 1.20 2.77; Si 1.42 2.98 -0.10; Si 3.07 -1.08 0.87; Pd 0.69 -1.87 -2.73; Pd -3.30 1.04 0.15; Si -0.58 -3.01 1.73; Pd 3.09 -0.84 -1.52; Pd 1.32 -1.76 2.83"}}}, {"hop": 4, "cell": 3, "between_sites_of": "Pd", "left_the_site": "With no vacancy beside it, the guest slid 1.9 Å off the site.", "no_binding": "The guest's places with and without the vacancy are 1.1 Å apart, so the difference between two sites might count as binding.", "doubts": ["At the start, the guest lies over 1 Å from its place in the hop of the host's own atom.", "Some of these results are doubtful; see the notes after them."], "barrier_eV": {"r²SCAN": 0.93, "PBEsol": 0.68, "RPBE": 0.89}, "end_over_start_eV": {"r²SCAN": 0.08, "PBEsol": -0.04, "RPBE": 0.03}, "substitution_energy_eV": {"r²SCAN": 1.21, "PBEsol": 1.22}, "barrier_of_the_host's_own_atom_eV": {"r²SCAN": 0.45, "PBEsol": 0.36, "RPBE": 0.44}, "vacancy's_formation_energy_with_no_guest_eV": {"r²SCAN": 1.2, "PBEsol": 1.44, "RPBE": 1.07}, "log10_of_the_hop's_rate_per_s": {"100 °C": {"r²SCAN": 0.3, "PBEsol": 3.7, "RPBE": 0.9, "spread": 3.4}, "400 °C": {"r²SCAN": 6.2, "PBEsol": 8.0, "RPBE": 6.5, "spread": 1.8}}, "in_r²SCAN": {"with_no_vacancy": {"distance_from_the_site_Å": 1.9, "neighbours": {"Pd": {"count": 6, "shortest_Å": 2.01, "mean_Å": 2.18}}, "charge_e": 0.38, "volume_Å³": 6.8, "moment_μB": 0.0}, "at_the_start": {"neighbours": {"Pd": {"count": 7, "shortest_Å": 2.0, "mean_Å": 2.23}}, "charge_e": 0.31, "volume_Å³": 6.5, "moment_μB": 0.0, "atoms_near": "Pd 1.41 0.87 1.13; Pd -1.68 -0.63 -0.95; Pd -0.10 1.95 -1.08; Pd 1.58 -0.16 -1.59; Pd -0.64 -1.30 1.76; Pd -1.57 1.26 1.15; Pd 0.60 -2.40 -0.38; Si 1.79 -1.39 1.92; Si -1.35 1.06 -2.88; Si -3.36 -0.27 0.70"}, "at_the_top": {"neighbours": {"Pd": {"count": 5, "shortest_Å": 2.06, "mean_Å": 2.11}}, "charge_e": 0.33, "volume_Å³": 7.6, "moment_μB": 0.0, "atoms_near": "Pd -0.28 0.30 2.02; Pd -2.09 0.10 -0.06; Pd 1.47 1.49 -0.29; Pd 1.63 -1.27 -0.49; Pd -0.27 0.05 -2.15; Si -0.90 2.18 -1.06; Si 2.49 0.19 -2.38; Si 1.80 -0.13 3.04; Si -1.78 -1.91 -2.40; Si -2.71 1.00 2.10"}, "moving_most_across_the_top": "Pd, 3.9 Å from the guest", "at_the_end": {"neighbours": {"Pd": {"count": 6, "shortest_Å": 2.01, "mean_Å": 2.17}}, "charge_e": 0.31, "volume_Å³": 6.4, "moment_μB": 0.0}, "jump_Å": 4.42, "neighbours_left_behind": 6, "other_atoms_that_moved_over_1_Å": ["Si 1.9", "Si 1.8", "Si 1.8", "Pd 1.6", "Pd 1.6", "Pd 1.6", "Pd 1.5", "Pd 1.4", "Pd 1.3", "Pd 1.3", "Pd 1.3", "Si 1.3", "Pd 1.2", "Pd 1.2", "Pd 1.2", "Pd 1.2", "Si 1.1", "Pd 1.1", "Si 1.1", "Pd 1.0", "Pd 1.0"], "band": [[0.0, 0.0], [0.2, 0.46], [0.7, 0.64], [1.3, 0.93], [2.0], [2.0, 0.89], [2.3, 1.28], [2.6, 1.23], [3.1, 1.05], [3.5, 0.95], [4.4, 0.22]], "other_bands'_tops_eV": ["1.49"], "moved_with_spin": false, "rise_in_the_cell's_pressure_from_start_to_top_GPa": -0.36, "estimated_change_at_a_relaxed_volume_eV": {"barrier": -0.02}}, "notes_on_the_results": {"doubts": ["At the end, the guest lies over 1 Å from its place in the hop of the host's own atom."]}}], "run_times": ["r²SCAN relaxations and elastic bands in our DFT code, for a hop into a vacancy, 4 runs (99 atoms): 26 to 36 s each on one H200.", "searches for lower electronic states, and single points in r²SCAN, PBEsol and RPBE, in our DFT code, 4 runs (99 atoms): 2,471 to 2,570 s each on 16 vCPUs (AMD EPYC, Intel Xeon).", "a search for paths on the learned potential PET-MAD-S 1.6, 4 runs (99 atoms): 597 to 868 s each on 4 vCPUs (AMD EPYC, Intel Xeon).", "r²SCAN relaxations and elastic bands in our DFT code, for a hop into a vacancy, 4 runs (99 atoms): 33 to 276 s each on one H100.", "searches for lower electronic states, and single points in r²SCAN, PBEsol and RPBE, in our DFT code, 9 runs (99 to 100 atoms): 32 to 105 s each on one H100.", "r²SCAN relaxations in our DFT code, of a guest on the host's site, 4 runs (100 atoms): 239 to 402 s each on 8 vCPUs (AMD EPYC 9755).", "r²SCAN relaxation of an element's crystal in our DFT code, 2 runs (1 to 12 atoms): 8 to 9 s each on 8 vCPUs (AMD EPYC).", "PBEsol relaxation of an element's crystal in our DFT code, 2 runs (1 to 12 atoms): 7 to 9 s each on 8 vCPUs (AMD EPYC).", "RPBE relaxation of an element's crystal in our DFT code, 2 runs (1 to 12 atoms): 7 to 8 s each on 8 vCPUs (AMD EPYC).", "searches for lower electronic states, and single points in r²SCAN, PBEsol and RPBE, in our DFT code, 2 runs (100 atoms): 31 to 34 s each on one H200."]}